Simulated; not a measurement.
{"material": "amorphous Al₀.₆Mg₀.₄O₀.₉₅N₀.₂₄ on 4H-SiC", "family": "amorphous insulators on GaN and silicon carbide", "design": {"channel": "4H-SiC", "host": "Al", "guest": "Mg", "share": 0.4, "nitrogen": 0.2}, "what": "one periodic stack of amorphous Al₀.₆Mg₀.₄O₀.₉₅N₀.₂₄ and 4H-SiC(0001), with two interfaces", "formula": "Al33Mg22C120H24N15O61Si120", "method": "Quenched from the melt with the learned potential PET-MAD, and partly relaxed in r²SCAN with the channel's inner planes held. The barriers use this stack's line-up, HSE06 edges for the channel, and dielectric-dependent PBE0 edges for the vibrating glass. The channel is two mirrored halves, whose backs are capped with hydrogen and face each other across a gap.", "check_against_measurements": {"summary": "Barriers for holes were compared with 18 photoemission values from three groups, mostly of simple oxides on GaN. A change of insulator within one group's values was 0.63 eV off, against 1.03 eV for predicting no change, but among the metal oxides alone it was hardly better than predicting no change. Barriers for electrons failed the same check (1.6 eV off, no better than no change), and oxynitrides, the interface's own dipole and the other properties are unchecked.", "properties": {"barrier for holes": {"bar": "missed, with an error in a change of 0.63 eV, where 0.5 was allowed and predicting no change gives 1.03", "least_change_taken_as_resolved": "0.65 eV"}}, "failed": {"barrier for electrons": "an error in a change of 1.63 eV, against a bar of 0.50 and 1.60 for predicting no change"}}, "known_limit": "Against 12 measured cases on GaN and SiC, ten of this method's conduction edges were within about 0.8 eV, as often high as low. MgO's was about 3 eV too low, and that of an oxide of Al and Ti 1.5 eV too high. So a change in the barrier for electrons between insulators was no better than predicting none.", "caveats": ["By our own rule, a cell is partly crystallised if its cations' strongest Bragg peak is over half a perfect crystal's. Glassy ones have 0.15 to 0.4 of it, and some lie between.", "The hybrid's gaps of these glasses can miss those of real films by about 2 eV either way. Silica's is 9.9 eV against a measured 8.9 (Afanas'ev and Stesmans, 2000), and MgO's barriers on GaN are 2.3 eV for holes and 0.1 for electrons, against a measured 1.2 and 2.8 (Supardan and colleagues, 2019)."], "against_photoemission": "This very pair wasn't compared. In the check's Al₂O₃ on 4H-SiC, the insulator's conduction edge over the channel's valence edge is 0.82 eV below one group's measured value, and the barrier for holes is 0.71 eV above one group's measured value. Nitrogen moves the valence edge, and this design may miss by another amount.", "quench_ps": 13.8, "partly_crystallised": false, "strongest_bragg_peak_of_the_cations": 0.273, "barriers_ev": {"electrons": 0.198, "holes": 1.945}, "r2scan_gap_at_one_k_point_ev": 2.78, "largest_force_left_ev_angstrom": 0.073, "structure_from_learned_potential": {"lattice_angstrom": [[9.228, 5.328, 0.0], [-9.228, 5.328, 0.0], [0.0, 0.0, 45.161]], "sites_fractional": [["Si", 0.0003, 0.5009, 0.6068], ["Si", 0.1688, 0.8349, 0.6073], ["Si", 0.0019, 0.0052, 0.6091], ["Si", 0.1697, 0.3376, 0.6072], ["Si", 0.333, 0.6687, 0.606], ["Si", 0.3322, 0.1655, 0.6066], ["Si", 0.4978, 0.4982, 0.6063], ["Si", 0.6693, 0.8352, 0.6067], ["Si", 0.5006, 0.0031, 0.6066], ["Si", 0.6653, 0.3318, 0.6085], ["Si", 0.8308, 0.6676, 0.6073], ["Si", 0.8352, 0.1688, 0.6068], ["C", 0.1663, 0.6683, 0.593], ["C", 0.3332, 0.0001, 0.5928], ["C", 0.1676, 0.1687, 0.5932], ["C", 0.3346, 0.5033, 0.5925], ["C", 0.5014, 0.8356, 0.5934], ["C", 0.4993, 0.3325, 0.5932], ["C", 0.6655, 0.6667, 0.5931], ["C", 0.8348, 0.0016, 0.5933], ["C", 0.668, 0.1676, 0.5931], ["C", 0.8329, 0.5012, 0.5938], ["C", 0.0007, 0.8351, 0.5945], ["C", 0.0011, 0.3352, 0.593], ["Si", 0.1662, 0.6669, 0.551], ["Si", 0.3331, 0.0, 0.5509], ["Si", 0.1666, 0.1669, 0.5514], ["Si", 0.3334, 0.5003, 0.5509], ["Si", 0.5005, 0.8338, 0.5511], ["Si", 0.4998, 0.333, 0.5513], ["Si", 0.6664, 0.6666, 0.5511], ["Si", 0.8339, 0.0004, 0.5513], ["Si", 0.6669, 0.167, 0.5512], ["Si", 0.833, 0.5, 0.5515], ["Si", 0.0002, 0.8338, 0.5518], ["Si", 0.0, 0.3335, 0.5512], ["C", 0.1667, 0.5, 0.5372], ["C", 0.3333, 0.8333, 0.5372], ["C", 0.1667, 1.0, 0.5372], ["C", 0.3333, 0.3333, 0.5372], ["C", 0.5, 0.6667, 0.5372], ["C", 0.5, 0.1667, 0.5372], ["C", 0.6667, 0.5, 0.5372], ["C", 0.8333, 0.8333, 0.5372], ["C", 0.6667, 1.0, 0.5372], ["C", 0.8333, 0.3333, 0.5372], ["C", 0.0, 0.6667, 0.5372], ["C", 0.0, 0.1667, 0.5372], ["Si", 0.1667, 0.5, 0.4953], ["Si", 0.3333, 0.8333, 0.4953], ["Si", 0.1667, 1.0, 0.4953], ["Si", 0.3333, 0.3333, 0.4953], ["Si", 0.5, 0.6667, 0.4953], ["Si", 0.5, 0.1667, 0.4953], ["Si", 0.6667, 0.5, 0.4953], ["Si", 0.8333, 0.8333, 0.4953], ["Si", 0.6667, 1.0, 0.4953], ["Si", 0.8333, 0.3333, 0.4953], ["Si", 0.0, 0.6667, 0.4953], ["Si", 0.0, 0.1667, 0.4953], ["C", 0.1667, 0.6667, 0.4813], ["C", 0.3333, 0.0, 0.4813], ["C", 0.1667, 0.1667, 0.4813], ["C", 0.3333, 0.5, 0.4813], ["C", 0.5, 0.8333, 0.4813], ["C", 0.5, 0.3333, 0.4813], ["C", 0.6667, 0.6667, 0.4813], ["C", 0.8333, 0.0, 0.4813], ["C", 0.6667, 0.1667, 0.4813], ["C", 0.8333, 0.5, 0.4813], ["C", 0.0, 0.8333, 0.4813], ["C", 0.0, 0.3333, 0.4813], ["Si", 0.1667, 0.6667, 0.4395], ["Si", 0.3333, 0.0, 0.4395], ["Si", 0.1667, 0.1667, 0.4395], ["Si", 0.3333, 0.5, 0.4395], ["Si", 0.5, 0.8333, 0.4395], ["Si", 0.5, 0.3333, 0.4395], ["Si", 0.6667, 0.6667, 0.4395], ["Si", 0.8333, 0.0, 0.4395], ["Si", 0.6667, 0.1667, 0.4395], ["Si", 0.8333, 0.5, 0.4395], ["Si", 0.0, 0.8333, 0.4395], ["Si", 0.0, 0.3333, 0.4395], ["C", 1.0, 0.5, 0.4257], ["C", 0.1667, 0.8333, 0.4257], ["C", 0.0, 0.0, 0.4257], ["C", 0.1667, 0.3333, 0.4257], ["C", 0.3333, 0.6667, 0.4257], ["C", 0.3333, 0.1667, 0.4257], ["C", 0.5, 0.5, 0.4257], ["C", 0.6667, 0.8333, 0.4257], ["C", 0.5, 1.0, 0.4257], ["C", 0.6667, 0.3333, 0.4257], ["C", 0.8333, 0.6667, 0.4257], ["C", 0.8333, 0.1667, 0.4257], ["Si", 1.0, 0.5, 0.3838], ["Si", 0.1667, 0.8333, 0.3838], ["Si", 0.0, 0.0, 0.3838], ["Si", 0.1667, 0.3333, 0.3838], ["Si", 0.3333, 0.6667, 0.3838], ["Si", 0.3333, 0.1667, 0.3838], ["Si", 0.5, 0.5, 0.3838], ["Si", 0.6667, 0.8333, 0.3838], ["Si", 0.5, 1.0, 0.3838], ["Si", 0.6667, 0.3333, 0.3838], ["Si", 0.8333, 0.6667, 0.3838], ["Si", 0.8333, 0.1667, 0.3838], ["C", 0.1667, 0.6667, 0.3698], ["C", 0.3333, 0.0, 0.3698], ["C", 0.1667, 0.1667, 0.3698], ["C", 0.3333, 0.5, 0.3698], ["C", 0.5, 0.8333, 0.3698], ["C", 0.5, 0.3333, 0.3698], ["C", 0.6667, 0.6667, 0.3698], ["C", 0.8333, 0.0, 0.3698], ["C", 0.6667, 0.1667, 0.3698], ["C", 0.8333, 0.5, 0.3698], ["C", 0.0, 0.8333, 0.3698], ["C", 0.0, 0.3333, 0.3698], ["H", 0.1667, 0.6667, 0.3461], ["H", 0.3333, 0.0, 0.3461], ["H", 0.1667, 0.1667, 0.3461], ["H", 0.3333, 0.5, 0.3461], ["H", 0.5, 0.8333, 0.3461], ["H", 0.5, 0.3333, 0.3461], ["H", 0.6667, 0.6667, 0.3461], ["H", 0.8333, 0.0, 0.3461], ["H", 0.6667, 0.1667, 0.3461], ["H", 0.8333, 0.5, 0.3461], ["H", 0.0, 0.8333, 0.3461], ["H", 0.0, 0.3333, 0.3461], ["Si", 0.9996, 0.5082, 0.0021], ["Si", 0.1703, 0.8383, 0.9998], ["Si", 0.9993, 0.9987, 0.0021], ["Si", 0.1638, 0.3408, 0.9984], ["Si", 0.3353, 0.6741, 1.0], ["Si", 0.3382, 0.1678, 0.0028], ["Si", 0.4956, 0.4974, 0.9987], ["Si", 0.6651, 0.8294, 0.9998], ["Si", 0.505, 0.0057, 0.9979], ["Si", 0.672, 0.3393, 0.9987], ["Si", 0.8335, 0.667, 0.9989], ["Si", 0.8361, 0.1659, 0.9991], ["C", 0.1681, 0.6721, 0.014], ["C", 0.3362, 0.0004, 0.0146], ["C", 0.1671, 0.1721, 0.0127], ["C", 0.3311, 0.5027, 0.013], ["C", 0.5021, 0.8373, 0.0138], ["C", 0.5039, 0.3361, 0.0137], ["C", 0.6645, 0.6633, 0.0134], ["C", 0.8337, 0.9999, 0.0143], ["C", 0.671, 0.1715, 0.0128], ["C", 0.8328, 0.5033, 0.0146], ["C", 0.0018, 0.834, 0.0142], ["C", 0.9994, 0.3369, 0.0134], ["Si", 0.1672, 0.6682, 0.0559], ["Si", 0.3342, 0.9994, 0.056], ["Si", 0.1664, 0.1682, 0.0557], ["Si", 0.3329, 0.5005, 0.0553], ["Si", 0.5005, 0.8342, 0.0554], ["Si", 0.5017, 0.3343, 0.0557], ["Si", 0.666, 0.6658, 0.0552], ["Si", 0.8329, 0.9999, 0.0559], ["Si", 0.6673, 0.1674, 0.055], ["Si", 0.8325, 0.5003, 0.056], ["Si", 0.0001, 0.833, 0.0559], ["Si", 0.9998, 0.3335, 0.0557], ["C", 0.1667, 0.5, 0.0696], ["C", 0.3333, 0.8333, 0.0696], ["C", 0.1667, 1.0, 0.0696], ["C", 0.3333, 0.3333, 0.0696], ["C", 0.5, 0.6667, 0.0696], ["C", 0.5, 0.1667, 0.0696], ["C", 0.6667, 0.5, 0.0696], ["C", 0.8333, 0.8333, 0.0696], ["C", 0.6667, 1.0, 0.0696], ["C", 0.8333, 0.3333, 0.0696], ["C", 0.0, 0.6667, 0.0696], ["C", 0.0, 0.1667, 0.0696], ["Si", 0.1667, 0.5, 0.1115], ["Si", 0.3333, 0.8333, 0.1115], ["Si", 0.1667, 1.0, 0.1115], ["Si", 0.3333, 0.3333, 0.1115], ["Si", 0.5, 0.6667, 0.1115], ["Si", 0.5, 0.1667, 0.1115], ["Si", 0.6667, 0.5, 0.1115], ["Si", 0.8333, 0.8333, 0.1115], ["Si", 0.6667, 1.0, 0.1115], ["Si", 0.8333, 0.3333, 0.1115], ["Si", 0.0, 0.6667, 0.1115], ["Si", 0.0, 0.1667, 0.1115], ["C", 0.1667, 0.6667, 0.1255], ["C", 0.3333, 0.0, 0.1255], ["C", 0.1667, 0.1667, 0.1255], ["C", 0.3333, 0.5, 0.1255], ["C", 0.5, 0.8333, 0.1255], ["C", 0.5, 0.3333, 0.1255], ["C", 0.6667, 0.6667, 0.1255], ["C", 0.8333, 0.0, 0.1255], ["C", 0.6667, 0.1667, 0.1255], ["C", 0.8333, 0.5, 0.1255], ["C", 0.0, 0.8333, 0.1255], ["C", 0.0, 0.3333, 0.1255], ["Si", 0.1667, 0.6667, 0.1673], ["Si", 0.3333, 0.0, 0.1673], ["Si", 0.1667, 0.1667, 0.1673], ["Si", 0.3333, 0.5, 0.1673], ["Si", 0.5, 0.8333, 0.1673], ["Si", 0.5, 0.3333, 0.1673], ["Si", 0.6667, 0.6667, 0.1673], ["Si", 0.8333, 0.0, 0.1673], ["Si", 0.6667, 0.1667, 0.1673], ["Si", 0.8333, 0.5, 0.1673], ["Si", 0.0, 0.8333, 0.1673], ["Si", 0.0, 0.3333, 0.1673], ["C", 1.0, 0.5, 0.1811], ["C", 0.1667, 0.8333, 0.1811], ["C", 0.0, 0.0, 0.1811], ["C", 0.1667, 0.3333, 0.1811], ["C", 0.3333, 0.6667, 0.1811], ["C", 0.3333, 0.1667, 0.1811], ["C", 0.5, 0.5, 0.1811], ["C", 0.6667, 0.8333, 0.1811], ["C", 0.5, 1.0, 0.1811], ["C", 0.6667, 0.3333, 0.1811], ["C", 0.8333, 0.6667, 0.1811], ["C", 0.8333, 0.1667, 0.1811], ["Si", 1.0, 0.5, 0.223], ["Si", 0.1667, 0.8333, 0.223], ["Si", 0.0, 0.0, 0.223], ["Si", 0.1667, 0.3333, 0.223], ["Si", 0.3333, 0.6667, 0.223], ["Si", 0.3333, 0.1667, 0.223], ["Si", 0.5, 0.5, 0.223], ["Si", 0.6667, 0.8333, 0.223], ["Si", 0.5, 1.0, 0.223], ["Si", 0.6667, 0.3333, 0.223], ["Si", 0.8333, 0.6667, 0.223], ["Si", 0.8333, 0.1667, 0.223], ["C", 0.1667, 0.6667, 0.237], ["C", 0.3333, 0.0, 0.237], ["C", 0.1667, 0.1667, 0.237], ["C", 0.3333, 0.5, 0.237], ["C", 0.5, 0.8333, 0.237], ["C", 0.5, 0.3333, 0.237], ["C", 0.6667, 0.6667, 0.237], ["C", 0.8333, 0.0, 0.237], ["C", 0.6667, 0.1667, 0.237], ["C", 0.8333, 0.5, 0.237], ["C", 0.0, 0.8333, 0.237], ["C", 0.0, 0.3333, 0.237], ["H", 0.1667, 0.6667, 0.2607], ["H", 0.3333, 0.0, 0.2607], ["H", 0.1667, 0.1667, 0.2607], ["H", 0.3333, 0.5, 0.2607], ["H", 0.5, 0.8333, 0.2607], ["H", 0.5, 0.3333, 0.2607], ["H", 0.6667, 0.6667, 0.2607], ["H", 0.8333, 0.0, 0.2607], ["H", 0.6667, 0.1667, 0.2607], ["H", 0.8333, 0.5, 0.2607], ["H", 0.0, 0.8333, 0.2607], ["H", 0.0, 0.3333, 0.2607], ["O", 0.3534, 0.0505, 0.7543], ["O", 0.19, 0.1295, 0.9215], ["Mg", 0.8981, 0.181, 0.8406], ["Al", 0.0138, 0.3509, 0.6673], ["Mg", 0.6406, 0.2002, 0.9318], ["Al", 0.4611, 0.3429, 0.8807], ["Al", 0.8335, 0.5185, 0.94], ["O", 0.1841, 0.858, 0.9623], ["O", 0.6259, 0.3497, 0.7945], ["Mg", 0.9877, 0.834, 0.6672], ["Mg", 0.5099, 0.8377, 0.668], ["Al", 0.734, 0.6336, 0.875], ["O", 0.8513, 0.3313, 0.6896], ["Al", 0.7323, 0.0298, 0.7723], ["O", 0.491, 0.4932, 0.6432], ["O", 0.493, 0.0028, 0.6432], ["O", 0.0511, 0.4355, 0.7401], ["Al", 0.009, 0.5674, 0.727], ["Al", 0.3477, 0.3591, 0.7634], ["N", 0.5719, 0.6928, 0.8091], ["N", 0.7463, 0.9665, 0.852], ["O", 0.5079, 0.2415, 0.9071], ["N", 0.6777, 0.8331, 0.9625], ["N", 0.0938, 0.6791, 0.858], ["N", 0.178, 0.3494, 0.645], ["Al", 0.5881, 0.9796, 0.8401], ["O", 0.006, 0.5033, 0.6437], ["O", 0.6779, 0.0245, 0.6873], ["O", 0.8967, 0.1371, 0.7507], ["N", 0.0253, 0.6821, 0.6943], ["O", 0.1298, 0.9396, 0.8157], ["O", 0.3266, 0.9177, 0.8972], ["Al", 0.3486, 0.0056, 0.6691], ["N", 0.6579, 0.3235, 0.6459], ["Al", 0.755, 0.8426, 0.8239], ["Al", 0.1217, 0.8421, 0.7203], ["O", 0.0049, 0.9828, 0.9646], ["O", 0.6278, 0.8618, 0.7516], ["Mg", 0.5284, 0.464, 0.8174], ["Mg", 0.5186, 0.0029, 0.7194], ["N", 0.3272, 0.325, 0.8025], ["O", 0.3269, 0.1541, 0.6438], ["Al", 0.6719, 0.9881, 0.9485], ["Al", 0.0443, 0.542, 0.8252], ["O", 0.3282, 0.2929, 0.689], ["Al", 0.3389, 0.1693, 0.7187], ["N", 0.8413, 0.6692, 0.961], ["O", 0.092, 0.2258, 0.8379], ["O", 0.1433, 0.3555, 0.9594], ["Al", 0.842, 0.014, 0.6707], ["Mg", 0.0049, 0.1113, 0.9316], ["Al", 0.181, 0.0135, 0.949], ["Mg", 0.8122, 0.8353, 0.7346], ["O", 0.6008, 0.4685, 0.858], ["O", 0.989, 0.5092, 0.9654], ["O", 0.8399, 0.1742, 0.6439], ["Mg", 0.8329, 0.5036, 0.6687], ["N", 0.5195, 0.0121, 0.9602], ["O", 0.3439, 0.8479, 0.6897], ["Mg", 0.6885, 0.2658, 0.8262], ["Mg", 0.1673, 0.8779, 0.777], ["Mg", 0.2152, 0.1393, 0.8297], ["O", 0.3277, 0.6786, 0.9639], ["O", 0.5572, 0.1121, 0.8557], ["Al", 0.183, 0.6836, 0.6715], ["O", 0.6874, 0.3582, 0.9616], ["O", 0.1801, 0.8363, 0.6448], ["Mg", 0.9179, 0.4849, 0.8795], ["Mg", 0.0729, 0.2717, 0.7267], ["O", 0.2014, 0.2127, 0.7443], ["Al", 0.2742, 0.7608, 0.8749], ["O", 0.1757, 0.5152, 0.6861], ["Mg", 0.2214, 0.5759, 0.7625], ["Al", 0.8247, 0.8177, 0.9466], ["Al", 0.5655, 0.6876, 0.7679], ["O", 0.8279, 0.4765, 0.7414], ["O", 0.9787, 0.6462, 0.8034], ["O", 0.4173, 0.8116, 0.846], ["O", 0.8115, 0.5748, 0.902], ["O", 0.7007, 0.6432, 0.7565], ["O", 0.8799, 0.3849, 0.9188], ["Al", 0.3322, 0.5175, 0.666], ["Al", 0.7249, 0.9098, 0.8903], ["O", 0.401, 0.4368, 0.9048], ["Mg", 0.8314, 0.2845, 0.7343], ["O", 0.8105, 0.8372, 0.6907], ["O", 0.866, 0.9201, 0.9133], ["O", 0.6602, 0.0707, 0.8056], ["O", 0.4937, 0.6537, 0.6845], ["Al", 0.968, 0.3507, 0.9487], ["O", 0.3453, 0.1822, 0.8623], ["N", 0.8945, 0.3724, 0.8406], ["O", 0.6441, 0.1427, 0.7513], ["O", 0.8205, 0.67, 0.6442], ["O", 0.3282, 0.6708, 0.643], ["O", 0.844, 0.752, 0.8448], ["O", 0.3274, 0.6618, 0.9016], ["O", 0.6598, 0.0071, 0.9103], ["O", 0.1552, 0.7278, 0.7474], ["Al", 0.677, 0.1872, 0.6708], ["O", 0.3908, 0.543, 0.7561], ["O", 0.0092, 0.1868, 0.6879], ["O", 0.6504, 0.5064, 0.6868], ["N", 0.8467, 0.1624, 0.9599], ["O", 0.2031, 0.0001, 0.6969], ["O", 0.4798, 0.3232, 0.7442], ["O", 0.675, 0.8354, 0.6435], ["Al", 0.422, 0.0893, 0.8807], ["Mg", 0.3483, 0.8409, 0.9384], ["Al", 0.0193, 0.7721, 0.8338], ["Al", 0.6591, 0.6704, 0.6699], ["Al", 0.1635, 0.1863, 0.6648], ["Mg", 0.0253, 0.0612, 0.7689], ["O", 0.4611, 0.4704, 0.9632], ["Al", 0.5283, 0.206, 0.7659], ["Mg", 0.3921, 0.297, 0.9368], ["O", 0.0234, 0.8914, 0.7469], ["Mg", 0.8031, 0.5456, 0.7796], ["Mg", 0.3357, 0.5296, 0.9421], ["O", 0.3354, 0.1532, 0.967], ["O", 0.8448, 0.9554, 0.793], ["N", 0.2091, 0.5502, 0.8076], ["O", 0.3572, 0.5191, 0.8503], ["Al", 0.5069, 0.3277, 0.6692], ["Al", 0.3963, 0.663, 0.8237], ["N", 0.0046, 0.0165, 0.647], ["Al", 0.4299, 0.5925, 0.8847], ["Al", 0.2208, 0.3902, 0.8229], ["O", 0.6221, 0.71, 0.8868], ["N", 0.4953, 0.1626, 0.6929], ["Mg", 0.6561, 0.4877, 0.728]]}, "structure_after_r2scan": {"lattice_angstrom": [[9.228, 5.328, 0.0], [-9.228, 5.328, 0.0], [0.0, 0.0, 45.161]], "sites_fractional": [["Si", 0.9994, 0.4995, 0.6066], ["Si", 0.1679, 0.833, 0.607], ["Si", 0.0005, 0.0028, 0.609], ["Si", 0.1685, 0.3358, 0.6071], ["Si", 0.3318, 0.6667, 0.6058], ["Si", 0.3313, 0.1636, 0.6063], ["Si", 0.4969, 0.4964, 0.6062], ["Si", 0.6684, 0.8337, 0.6066], ["Si", 0.4996, 0.0012, 0.6064], ["Si", 0.6641, 0.3299, 0.6084], ["Si", 0.8297, 0.6657, 0.6072], ["Si", 0.8337, 0.167, 0.6065], ["C", 0.1655, 0.6667, 0.5929], ["C", 0.3324, 0.9986, 0.5926], ["C", 0.1667, 0.1671, 0.5932], ["C", 0.3338, 0.5016, 0.5925], ["C", 0.5004, 0.8338, 0.5934], ["C", 0.4984, 0.331, 0.593], ["C", 0.6644, 0.6652, 0.5931], ["C", 0.8338, 0.0002, 0.5932], ["C", 0.667, 0.166, 0.5929], ["C", 0.832, 0.4997, 0.5938], ["C", 0.9997, 0.8334, 0.5944], ["C", 0.0, 0.3336, 0.5929], ["Si", 0.1661, 0.6665, 0.551], ["Si", 0.3329, 0.9997, 0.5509], ["Si", 0.1664, 0.1665, 0.5514], ["Si", 0.3333, 0.5, 0.5509], ["Si", 0.5004, 0.8335, 0.5512], ["Si", 0.4996, 0.3327, 0.5513], ["Si", 0.6662, 0.6662, 0.5511], ["Si", 0.8336, 0.0001, 0.5514], ["Si", 0.6668, 0.1666, 0.5512], ["Si", 0.8329, 0.4998, 0.5516], ["Si", 0.0, 0.8334, 0.5518], ["Si", 0.9998, 0.3331, 0.5512], ["C", 0.1667, 0.5, 0.5372], ["C", 0.3333, 0.8333, 0.5372], ["C", 0.1667, 1.0, 0.5372], ["C", 0.3333, 0.3333, 0.5372], ["C", 0.5, 0.6667, 0.5372], ["C", 0.5, 0.1667, 0.5372], ["C", 0.6667, 0.5, 0.5372], ["C", 0.8333, 0.8333, 0.5372], ["C", 0.6667, 1.0, 0.5372], ["C", 0.8333, 0.3333, 0.5372], ["C", 0.0, 0.6667, 0.5372], ["C", 0.0, 0.1667, 0.5372], ["Si", 0.1667, 0.5, 0.4953], ["Si", 0.3333, 0.8333, 0.4953], ["Si", 0.1667, 1.0, 0.4953], ["Si", 0.3333, 0.3333, 0.4953], ["Si", 0.5, 0.6667, 0.4953], ["Si", 0.5, 0.1667, 0.4953], ["Si", 0.6667, 0.5, 0.4953], ["Si", 0.8333, 0.8333, 0.4953], ["Si", 0.6667, 1.0, 0.4953], ["Si", 0.8333, 0.3333, 0.4953], ["Si", 0.0, 0.6667, 0.4953], ["Si", 0.0, 0.1667, 0.4953], ["C", 0.1667, 0.6667, 0.4813], ["C", 0.3333, 0.0, 0.4813], ["C", 0.1667, 0.1667, 0.4813], ["C", 0.3333, 0.5, 0.4813], ["C", 0.5, 0.8333, 0.4813], ["C", 0.5, 0.3333, 0.4813], ["C", 0.6667, 0.6667, 0.4813], ["C", 0.8333, 0.0, 0.4813], ["C", 0.6667, 0.1667, 0.4813], ["C", 0.8333, 0.5, 0.4813], ["C", 0.0, 0.8333, 0.4813], ["C", 0.0, 0.3333, 0.4813], ["Si", 0.1667, 0.6667, 0.4395], ["Si", 0.3333, 0.0, 0.4395], ["Si", 0.1667, 0.1667, 0.4395], ["Si", 0.3333, 0.5, 0.4395], ["Si", 0.5, 0.8333, 0.4395], ["Si", 0.5, 0.3333, 0.4395], ["Si", 0.6667, 0.6667, 0.4395], ["Si", 0.8333, 0.0, 0.4395], ["Si", 0.6667, 0.1667, 0.4395], ["Si", 0.8333, 0.5, 0.4395], ["Si", 0.0, 0.8333, 0.4395], ["Si", 0.0, 0.3333, 0.4395], ["C", 1.0, 0.5, 0.4257], ["C", 0.1667, 0.8333, 0.4257], ["C", 0.0, 0.0, 0.4257], ["C", 0.1667, 0.3333, 0.4257], ["C", 0.3333, 0.6667, 0.4257], ["C", 0.3333, 0.1667, 0.4257], ["C", 0.5, 0.5, 0.4257], ["C", 0.6667, 0.8333, 0.4257], ["C", 0.5, 1.0, 0.4257], ["C", 0.6667, 0.3333, 0.4257], ["C", 0.8333, 0.6667, 0.4257], ["C", 0.8333, 0.1667, 0.4257], ["Si", 1.0, 0.5, 0.3838], ["Si", 0.1667, 0.8333, 0.3838], ["Si", 0.0, 0.0, 0.3838], ["Si", 0.1667, 0.3333, 0.3838], ["Si", 0.3333, 0.6667, 0.3838], ["Si", 0.3333, 0.1667, 0.3838], ["Si", 0.5, 0.5, 0.3838], ["Si", 0.6667, 0.8333, 0.3838], ["Si", 0.5, 1.0, 0.3838], ["Si", 0.6667, 0.3333, 0.3838], ["Si", 0.8333, 0.6667, 0.3838], ["Si", 0.8333, 0.1667, 0.3838], ["C", 0.1667, 0.6667, 0.3698], ["C", 0.3333, 0.0, 0.3698], ["C", 0.1667, 0.1667, 0.3698], ["C", 0.3333, 0.5, 0.3698], ["C", 0.5, 0.8333, 0.3698], ["C", 0.5, 0.3333, 0.3698], ["C", 0.6667, 0.6667, 0.3698], ["C", 0.8333, 0.0, 0.3698], ["C", 0.6667, 0.1667, 0.3698], ["C", 0.8333, 0.5, 0.3698], ["C", 0.0, 0.8333, 0.3698], ["C", 0.0, 0.3333, 0.3698], ["H", 0.1667, 0.6667, 0.3461], ["H", 0.3333, 0.0, 0.3461], ["H", 0.1667, 0.1667, 0.3461], ["H", 0.3333, 0.5, 0.3461], ["H", 0.5, 0.8333, 0.3461], ["H", 0.5, 0.3333, 0.3461], ["H", 0.6667, 0.6667, 0.3461], ["H", 0.8333, 0.0, 0.3461], ["H", 0.6667, 0.1667, 0.3461], ["H", 0.8333, 0.5, 0.3461], ["H", 0.0, 0.8333, 0.3461], ["H", 0.0, 0.3333, 0.3461], ["Si", 0.9989, 0.5056, 0.0019], ["Si", 0.1695, 0.8362, 0.9999], ["Si", 0.9987, 0.9964, 0.0021], ["Si", 0.1636, 0.3379, 0.9984], ["Si", 0.3345, 0.6714, 0.9998], ["Si", 0.3371, 0.1655, 0.0028], ["Si", 0.4944, 0.495, 0.9987], ["Si", 0.6645, 0.8263, 0.9998], ["Si", 0.5046, 0.0032, 0.9978], ["Si", 0.6707, 0.3368, 0.9988], ["Si", 0.833, 0.664, 0.9988], ["Si", 0.8348, 0.1626, 0.9991], ["C", 0.1674, 0.6697, 0.0138], ["C", 0.3358, 0.9987, 0.0146], ["C", 0.1665, 0.1699, 0.0127], ["C", 0.3307, 0.5009, 0.0129], ["C", 0.5013, 0.8348, 0.0137], ["C", 0.5028, 0.334, 0.0136], ["C", 0.6639, 0.6607, 0.0134], ["C", 0.8332, 0.9976, 0.0143], ["C", 0.6702, 0.1695, 0.0128], ["C", 0.8325, 0.5008, 0.0146], ["C", 0.0011, 0.832, 0.0142], ["C", 0.999, 0.3347, 0.0132], ["Si", 0.167, 0.6678, 0.0558], ["Si", 0.3342, 0.9989, 0.0559], ["Si", 0.1662, 0.1678, 0.0556], ["Si", 0.3327, 0.5001, 0.0553], ["Si", 0.5002, 0.8336, 0.0553], ["Si", 0.5016, 0.3339, 0.0556], ["Si", 0.6657, 0.665, 0.0552], ["Si", 0.8328, 0.9994, 0.0558], ["Si", 0.6672, 0.167, 0.055], ["Si", 0.8324, 0.4999, 0.0559], ["Si", 0.9999, 0.8323, 0.0558], ["Si", 0.9995, 0.3331, 0.0556], ["C", 0.1667, 0.5, 0.0696], ["C", 0.3333, 0.8333, 0.0696], ["C", 0.1667, 1.0, 0.0696], ["C", 0.3333, 0.3333, 0.0696], ["C", 0.5, 0.6667, 0.0696], ["C", 0.5, 0.1667, 0.0696], ["C", 0.6667, 0.5, 0.0696], ["C", 0.8333, 0.8333, 0.0696], ["C", 0.6667, 1.0, 0.0696], ["C", 0.8333, 0.3333, 0.0696], ["C", 0.0, 0.6667, 0.0696], ["C", 0.0, 0.1667, 0.0696], ["Si", 0.1667, 0.5, 0.1115], ["Si", 0.3333, 0.8333, 0.1115], ["Si", 0.1667, 1.0, 0.1115], ["Si", 0.3333, 0.3333, 0.1115], ["Si", 0.5, 0.6667, 0.1115], ["Si", 0.5, 0.1667, 0.1115], ["Si", 0.6667, 0.5, 0.1115], ["Si", 0.8333, 0.8333, 0.1115], ["Si", 0.6667, 1.0, 0.1115], ["Si", 0.8333, 0.3333, 0.1115], ["Si", 0.0, 0.6667, 0.1115], ["Si", 0.0, 0.1667, 0.1115], ["C", 0.1667, 0.6667, 0.1255], ["C", 0.3333, 0.0, 0.1255], ["C", 0.1667, 0.1667, 0.1255], ["C", 0.3333, 0.5, 0.1255], ["C", 0.5, 0.8333, 0.1255], ["C", 0.5, 0.3333, 0.1255], ["C", 0.6667, 0.6667, 0.1255], ["C", 0.8333, 0.0, 0.1255], ["C", 0.6667, 0.1667, 0.1255], ["C", 0.8333, 0.5, 0.1255], ["C", 0.0, 0.8333, 0.1255], ["C", 0.0, 0.3333, 0.1255], ["Si", 0.1667, 0.6667, 0.1673], ["Si", 0.3333, 0.0, 0.1673], ["Si", 0.1667, 0.1667, 0.1673], ["Si", 0.3333, 0.5, 0.1673], ["Si", 0.5, 0.8333, 0.1673], ["Si", 0.5, 0.3333, 0.1673], ["Si", 0.6667, 0.6667, 0.1673], ["Si", 0.8333, 0.0, 0.1673], ["Si", 0.6667, 0.1667, 0.1673], ["Si", 0.8333, 0.5, 0.1673], ["Si", 0.0, 0.8333, 0.1673], ["Si", 0.0, 0.3333, 0.1673], ["C", 1.0, 0.5, 0.1811], ["C", 0.1667, 0.8333, 0.1811], ["C", 0.0, 0.0, 0.1811], ["C", 0.1667, 0.3333, 0.1811], ["C", 0.3333, 0.6667, 0.1811], ["C", 0.3333, 0.1667, 0.1811], ["C", 0.5, 0.5, 0.1811], ["C", 0.6667, 0.8333, 0.1811], ["C", 0.5, 1.0, 0.1811], ["C", 0.6667, 0.3333, 0.1811], ["C", 0.8333, 0.6667, 0.1811], ["C", 0.8333, 0.1667, 0.1811], ["Si", 1.0, 0.5, 0.223], ["Si", 0.1667, 0.8333, 0.223], ["Si", 0.0, 0.0, 0.223], ["Si", 0.1667, 0.3333, 0.223], ["Si", 0.3333, 0.6667, 0.223], ["Si", 0.3333, 0.1667, 0.223], ["Si", 0.5, 0.5, 0.223], ["Si", 0.6667, 0.8333, 0.223], ["Si", 0.5, 1.0, 0.223], ["Si", 0.6667, 0.3333, 0.223], ["Si", 0.8333, 0.6667, 0.223], ["Si", 0.8333, 0.1667, 0.223], ["C", 0.1667, 0.6667, 0.237], ["C", 0.3333, 0.0, 0.237], ["C", 0.1667, 0.1667, 0.237], ["C", 0.3333, 0.5, 0.237], ["C", 0.5, 0.8333, 0.237], ["C", 0.5, 0.3333, 0.237], ["C", 0.6667, 0.6667, 0.237], ["C", 0.8333, 0.0, 0.237], ["C", 0.6667, 0.1667, 0.237], ["C", 0.8333, 0.5, 0.237], ["C", 0.0, 0.8333, 0.237], ["C", 0.0, 0.3333, 0.237], ["H", 0.1667, 0.6667, 0.2607], ["H", 0.3333, 0.0, 0.2607], ["H", 0.1667, 0.1667, 0.2607], ["H", 0.3333, 0.5, 0.2607], ["H", 0.5, 0.8333, 0.2607], ["H", 0.5, 0.3333, 0.2607], ["H", 0.6667, 0.6667, 0.2607], ["H", 0.8333, 0.0, 0.2607], ["H", 0.6667, 0.1667, 0.2607], ["H", 0.8333, 0.5, 0.2607], ["H", 0.0, 0.8333, 0.2607], ["H", 0.0, 0.3333, 0.2607], ["O", 0.3529, 0.0369, 0.7544], ["O", 0.1888, 0.1237, 0.9211], ["Mg", 0.898, 0.1619, 0.8401], ["Al", 0.0108, 0.346, 0.6669], ["Mg", 0.6459, 0.1971, 0.9323], ["Al", 0.461, 0.3251, 0.8804], ["Al", 0.8337, 0.5132, 0.9402], ["O", 0.1834, 0.8556, 0.9623], ["O", 0.6244, 0.3331, 0.7944], ["Mg", 0.9868, 0.8307, 0.6671], ["Mg", 0.5079, 0.8337, 0.6676], ["Al", 0.7335, 0.6184, 0.8747], ["O", 0.8492, 0.3269, 0.6892], ["Al", 0.7329, 0.0157, 0.7722], ["O", 0.4897, 0.4895, 0.6431], ["O", 0.4925, 0.0006, 0.643], ["O", 0.0507, 0.424, 0.7398], ["Al", 0.009, 0.5561, 0.7261], ["Al", 0.3474, 0.3462, 0.7632], ["N", 0.5735, 0.6769, 0.8091], ["N", 0.7455, 0.9497, 0.8518], ["O", 0.5073, 0.2255, 0.907], ["N", 0.6775, 0.828, 0.9625], ["N", 0.0934, 0.6595, 0.8579], ["N", 0.1754, 0.3463, 0.6449], ["Al", 0.5873, 0.9618, 0.8398], ["O", 0.0057, 0.5015, 0.6435], ["O", 0.6755, 0.0199, 0.6869], ["O", 0.8969, 0.1265, 0.751], ["N", 0.0222, 0.675, 0.694], ["O", 0.1315, 0.9204, 0.8158], ["O", 0.3267, 0.8998, 0.8969], ["Al", 0.3453, 0.0002, 0.6683], ["N", 0.656, 0.3203, 0.6457], ["Al", 0.7564, 0.8274, 0.8237], ["Al", 0.1207, 0.8327, 0.72], ["O", 0.0039, 0.9794, 0.9646], ["O", 0.6318, 0.8474, 0.752], ["Mg", 0.5266, 0.4446, 0.8174], ["Mg", 0.5133, 0.9979, 0.7186], ["N", 0.326, 0.3064, 0.802], ["O", 0.325, 0.1506, 0.6435], ["Al", 0.6708, 0.9815, 0.9483], ["Al", 0.0447, 0.5232, 0.8252], ["O", 0.325, 0.2864, 0.6886], ["Al", 0.3365, 0.1625, 0.7178], ["N", 0.8407, 0.6641, 0.9609], ["O", 0.0921, 0.2077, 0.8376], ["O", 0.1422, 0.3519, 0.9595], ["Al", 0.8384, 0.0081, 0.6701], ["Mg", 0.003, 0.1047, 0.931], ["Al", 0.1796, 0.0105, 0.9491], ["Mg", 0.8106, 0.8223, 0.7343], ["O", 0.6019, 0.4516, 0.8579], ["O", 0.9866, 0.504, 0.9651], ["O", 0.8382, 0.172, 0.6436], ["Mg", 0.8311, 0.4996, 0.6682], ["N", 0.5207, 0.0085, 0.9601], ["O", 0.3414, 0.8429, 0.689], ["Mg", 0.6892, 0.2481, 0.8257], ["Mg", 0.1694, 0.8674, 0.7765], ["Mg", 0.2155, 0.121, 0.8296], ["O", 0.3269, 0.6747, 0.9636], ["O", 0.557, 0.0947, 0.8553], ["Al", 0.1798, 0.6786, 0.6708], ["O", 0.6855, 0.3546, 0.9616], ["O", 0.1797, 0.8343, 0.6445], ["Mg", 0.9164, 0.4679, 0.8793], ["Mg", 0.0718, 0.2605, 0.7265], ["O", 0.2017, 0.2015, 0.7435], ["Al", 0.2736, 0.7414, 0.8749], ["O", 0.1728, 0.5117, 0.6858], ["Mg", 0.2207, 0.5637, 0.7622], ["Al", 0.824, 0.8117, 0.9466], ["Al", 0.567, 0.6728, 0.768], ["O", 0.8285, 0.4649, 0.741], ["O", 0.9758, 0.6253, 0.8038], ["O", 0.4169, 0.7927, 0.8459], ["O", 0.8132, 0.5635, 0.9018], ["O", 0.702, 0.6296, 0.7563], ["O", 0.878, 0.3727, 0.919], ["Al", 0.3293, 0.5136, 0.6659], ["Al", 0.724, 0.8955, 0.8901], ["O", 0.4049, 0.4222, 0.9043], ["Mg", 0.8296, 0.2728, 0.7339], ["O", 0.8085, 0.831, 0.6905], ["O", 0.8672, 0.9108, 0.913], ["O", 0.6569, 0.0518, 0.8052], ["O", 0.4913, 0.6499, 0.684], ["Al", 0.9673, 0.3447, 0.9493], ["O", 0.3469, 0.1643, 0.862], ["N", 0.895, 0.3534, 0.8405], ["O", 0.6421, 0.1304, 0.751], ["O", 0.8183, 0.6669, 0.6441], ["O", 0.3259, 0.6669, 0.6427], ["O", 0.8443, 0.7349, 0.8445], ["O", 0.3253, 0.6393, 0.9009], ["O", 0.6609, 0.995, 0.91], ["O", 0.1546, 0.7169, 0.7467], ["Al", 0.6741, 0.1821, 0.6701], ["O", 0.3915, 0.5303, 0.7562], ["O", 0.0056, 0.1815, 0.6876], ["O", 0.6484, 0.5015, 0.6869], ["N", 0.8444, 0.1569, 0.9599], ["O", 0.2007, 0.9921, 0.6968], ["O", 0.4788, 0.3106, 0.744], ["O", 0.6751, 0.8346, 0.6435], ["Al", 0.4239, 0.0724, 0.8808], ["Mg", 0.3472, 0.8388, 0.9393], ["Al", 0.0198, 0.753, 0.8338], ["Al", 0.6569, 0.665, 0.6698], ["Al", 0.1602, 0.1825, 0.6643], ["Mg", 0.026, 0.0505, 0.7687], ["O", 0.4595, 0.4673, 0.9631], ["Al", 0.526, 0.1926, 0.7655], ["Mg", 0.3969, 0.2931, 0.937], ["O", 0.0229, 0.8808, 0.7468], ["Mg", 0.8027, 0.5309, 0.7793], ["Mg", 0.3349, 0.5261, 0.9416], ["O", 0.3336, 0.1492, 0.967], ["O", 0.8476, 0.9444, 0.7934], ["N", 0.2097, 0.5325, 0.8074], ["O", 0.3595, 0.4998, 0.8497], ["Al", 0.5045, 0.3237, 0.6687], ["Al", 0.3968, 0.6445, 0.8235], ["N", 0.0022, 0.0127, 0.6469], ["Al", 0.4311, 0.5749, 0.884], ["Al", 0.2205, 0.3716, 0.8225], ["O", 0.6223, 0.6951, 0.8865], ["N", 0.4922, 0.1574, 0.6923], ["Mg", 0.6561, 0.4746, 0.7276]]}, "definitions": "The barrier for holes is the channel's valence edge less the insulator's, and that for electrons is the insulator's conduction edge less the channel's. By our own rule, the glass's valence edge passes over one filled level for every 20 anions, which in oxides usually puts it 0.2 to 0.7 eV under the highest, and with nitrogen can put it further. Its conduction edge passes over up to as many empty levels that are spread over fewer than ten atoms.", "run_times": ["r²SCAN and HSE06 on the channel's crystal (8 atoms): 8 s on 16 vCPUs (Intel Xeon).", "melt, quench and vibrations of the glass with PET-MAD, 6 runs (131 atoms): 2,327 to 3,266 s each on 4 vCPUs (AMD EPYC).", "r²SCAN relaxation of the glass in the DFT code, 6 runs (131 atoms): 96 to 586 s each on 16 vCPUs (AMD EPYC, Intel Xeon).", "levels of the glass in the DFT code, once with HSE06 and twice with dielectric-dependent PBE0, 6 runs (131 atoms): 287 to 531 s each on 16 vCPUs (AMD EPYC, Intel Xeon).", "melt and quench of the insulator on the channel with PET-MAD, 10 runs (299 atoms): 925 to 2,479 s each on 16 vCPUs (AMD EPYC, Intel Xeon).", "r²SCAN relaxation of the stack in the DFT code, 10 runs (395 atoms): 155 to 489 s each on 16 vCPUs (AMD EPYC, Intel Xeon)."]}